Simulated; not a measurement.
{"formula": "ErPt3", "space_group": "Pm-3m", "property": "relaxed structure and ground state", "method": {"name": "revPBE", "program": "our DFT code", "in_general": "The crystal is relaxed with density functional theory in our DFT code, a plane-wave PAW code, using revPBE, a GGA functional, with spin. DFT starts from a learned potential's guess (PET-MAD or PET-OMat) where that lies near the starting structure, and from the starting structure too where the guess goes far. A few collinear magnetic orders are tried wherever a moment survives, and the relaxation keeps the starting symmetry unless such an order lowers it. All this is at 0 K, for perfectly ordered crystals, without zero-point energy, spin–orbit coupling, a Hubbard U or long-range dispersion forces.", "caveats": ["Holding 4f in the core can leave false steps in formation energy against La and Lu, which keep it in the valence. We haven't measured them in revPBE. A frozen 4f shell overstates the lanthanides' contraction. In our r²SCAN tests against measured cells, insulators' volumes were typically 2% too large with Pr or Nd and 1 to 2% too small with Dy to Tm, against 0.5% too large with Y, La or Lu.", "Our PAW files hold the 4f electrons of Er in the core, as those of a trivalent ion, so its 4f moments and levels are left out unless a method treats that shell by name."]}, "notes": ["Er is calculated as trivalent, with its 4f electrons held in the core, so their moment and levels are left out. Its PAW file is pslibrary's, regenerated by Quantum ESPRESSO 7.5's atomic code with an added f projector that was set by agreement with VASP.", "Holding 4f in the core can leave false steps in formation energy against La and Lu, which keep it in the valence. We haven't measured them in revPBE. A frozen 4f shell overstates the lanthanides' contraction. In our r²SCAN tests against measured cells, insulators' volumes were typically 2% too large with Pr or Nd and 1 to 2% too small with Dy to Tm, against 0.5% too large with Y, La or Lu."], "values": {"volume_Å3_per_atom": 17.49, "density_g_per_cm3": 17.86, "formation_energy_eV_per_atom": -1.029, "band_gap_eV": 0.0, "magnetic_order_without_4f_moments": "none"}, "structure": {"cell": {"a": 4.12}, "sites": [["Er", "1a", 0, 0, 0], ["Pt", "3c", 0, 0.5, 0.5]], "relaxed_in": "revPBE", "starting_structure": "a measured one from the Crystallography Open Database", "before_relaxation": {"space_group": "Pm-3m", "cell": {"a": 4.052}, "sites": [["Er", "1a", 0, 0, 0], ["Pt", "3c", 0, 0.5, 0.5]]}}, "measured": ["Measured at an unlisted temperature: a = 4.052 Å (Erdmann and Keller, Journal of Solid State Chemistry 7, 40, 1973; COD 1524324). The relaxed volume is 5.1% larger."], "notes_on_the_results": {"notes": ["Relaxed ErPt₃: space group Pm-3m, 4 atoms in the primitive cell, 17.49 Å³ per atom, 17.86 g/cm³", "Neighbours: Er has 12 Pt at 2.91 Å [cuboctahedron]. Pt has 4 Er at 2.91 Å and 8 Pt at 2.91 Å [cuboctahedron].", "Formation energy: −1.029 eV per atom, from hcp Er (space group P6_3/mmc) and fcc Pt (space group Fm-3m).", "Magnetism: no moments. No lower state came from starting with parallel spins. Er's 4f moment is left out, since its 4f electrons are held in the core.", "Band gap (revPBE): none, so it is a metal. The density of states at the Fermi level, averaged over about 0.1 eV, is 0.82 per eV per atom."]}, "run_times": {"this_calculation": ["The learned potential PET-OMat, first guess at the structure, which DFT may not use (4 atoms): 12 s on 4 vCPUs (Intel Xeon).", "Our DFT code, revPBE single point, 4 runs (4 atoms): from 1 s (500 k-points, light settings) to 3 s (500 k-points, spin-polarised, light settings) on 4 vCPUs (AMD EPYC), summing to 8 s.", "Our DFT code, revPBE relaxation, 2 runs (4 atoms): 5 s (9×9×9 k-mesh, 6 steps) and 20 s (3,456 k-points, 4 steps) on 4 vCPUs (AMD EPYC).", "Our DFT code, revPBE single point with band energies (4 atoms, 686 k-points, bands at 118 k-points): 3 s on 4 vCPUs (AMD EPYC).", "Together these used 3.2 vCPU-minutes."]}}